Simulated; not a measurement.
{"formula": "Sc2Pd6Pt", "space_group": "Fmmm", "property": "plasma frequency and Fermi velocity", "method": {"name": "r²SCAN", "program": "The DFT code and BoltzTraP2 26.3.1", "known_error": "In our tests on 28 metals, its plasma frequencies missed the measured ones by 13% in the median and were mostly too high, most of all in the magnets Fe and FeSn, at 1.7 and 2.6 times the measured."}, "notes": ["BoltzTraP2 interpolated the bands from 612 irreducible k-points. The sums over the Fermi surface are at 300 K, without spin–orbit coupling. The plasma frequency is Drude's, unscreened. All electrons are taken to have one mean free path λ, which isn't calculated. Correlations that make electrons heavier are left out."], "values": {"plasma_frequency_eV": 4.48, "rms_fermi_velocity_1e5_m_per_s": 5.29, "resistivity_times_mean_free_path_1e-16_ohm_m2": 14.3, "lowest_plasma_frequency_eV": 4.08, "highest_plasma_frequency_eV": 4.95, "resistivity_times_mean_free_path_along_best_axis_1e-16_ohm_m2": 12.2, "resistivity_times_mean_free_path_along_worst_axis_1e-16_ohm_m2": 16.4}, "structure": {"cell": {"a": 4.041, "b": 11.519, "c": 12.24}, "sites": [["Sc", "8i", 0, 0, 0.3505], ["Pd", "8h", 0, 0.3291, 0], ["Pd", "16m", 0, 0.1626, 0.1704], ["Pt", "4a", 0, 0, 0]], "relaxed_in": "r²SCAN", "starting_structure": "a calculated one from the Alexandria database"}, "ground_state": {"method": "r²SCAN", "program": "dft", "energy_above_hull_meV_per_atom": 78, "magnetic_order": "none"}, "notes_on_the_results": {"notes": ["The plasma frequency is 4.95 eV along c, 4.36 along a and 4.08 along b, with a root mean square of 4.48. On their own k-mesh, these sums have 0.43 states per eV and atom at the Fermi level.", "The resistivity times λ is 12.2 × 10⁻¹⁶ Ω m² along c, 14.8 along a and 16.4 along b, with a harmonic mean of 14.3."]}, "run_times": {"this_property": ["r²SCAN single point with band energies, 5 runs (9 atoms, 375 k-points): from 10 s (bands at 121 k-points) to 17 s (bands at 320 k-points) on 16 vCPUs (AMD EPYC), summing to 69 s.", "BoltzTraP2, band interpolation and Boltzmann transport, 3 runs (9 atoms, 5 bands): from 7 s (121 irreducible k-points) to 9 s (259 irreducible k-points) on 4 vCPUs (AMD EPYC), summing to 24 s.", "Together these used 20 vCPU-minutes."]}}